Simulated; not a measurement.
{"formula": "Sc6NiGe2", "space_group": "P-62m", "property": "a calculation that gave no result", "of": {"calculation": "magnetocrystalline anisotropy", "settings": {"functional": "r2SCAN", "self-consistent": false}}, "method": {"name": "magnetocrystalline anisotropy, for the crystal as relaxed in r²SCAN", "program": "dft"}, "notes": ["The remaining notes are on the crystal's structure and ground state.", "r²SCAN can give a metal moments that are too large, or that the real one lacks, and can choose the wrong order."], "structure": {"cell": {"a": 7.433, "c": 3.782}, "sites": [["Sc", "3f", 0.4059, 0, 0], ["Sc", "3g", 0.7512, 0, 0.5], ["Ni", "1a", 0, 0, 0], ["Ge", "2d", "1/3", "2/3", 0.5]], "relaxed_in": "r²SCAN", "starting_structure": "a calculated one from the Open Quantum Materials Database"}, "ground_state": {"method": "r²SCAN", "program": "dft", "energy_above_hull_meV_per_atom": 43, "magnetic_order": "ferromagnetic"}, "notes_on_the_results": {"notes": ["The anisotropy is not settled, since the spins' response to spin–orbit coupling could not be solved."]}, "run_times": {"this_calculation": ["r²SCAN single point with force-theorem magnetic anisotropy, stopped by an error (9 atoms, 250 k-points, spin-polarised): 35 s on 16 vCPUs (AMD EPYC)."]}}